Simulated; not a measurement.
{"step": "H2* + Cl* → HCl* + H*", "covered_by": "Cl*, 14 in the cell, or 10.3 a nm²", "face": "C54-TiSi₂(111)", "about": "Part of a network of reactions for the thermal atomic layer deposition of TiSi2 on itself. The slab was cut from the crystal at rev-vdW-DF2's lattice (a = 4.805, b = 8.267, c = 8.541 Å), and is 6.9 Å thick, with its lowest 42% of atoms held and Si outermost. In rev-vdW-DF2 it had the lowest surface energy of 26 endings of 9 low-index faces that aren't polar, each in its smallest cell, at chemical potentials midway between those of the film's equilibria with its two neighbouring solids. In rev-vdW-DF2's tests of this slab with Cl, CO and an adatom, a finer k-mesh than the energies' moved an energy of adsorption by up to 0.01 eV (1.1%), a wider cell (where the site was the same) by 0.006 eV (0.5%), and more held layers by 0.04 eV (3.5%), where the percentages are of those energies' mean size. The film is taken to be this form of the crystal, though it may grow in another, or be amorphous.", "method": "Plane-wave PAW DFT in our DFT code. rev-vdW-DF2 made the structures and vibrations, from starts that learned potentials proposed, and r²SCAN+rVV10, optB88-vdW and RPBE are single points on those structures. optB88-vdW is close kin to rev-vdW-DF2, so their agreement shows little. RPBE has no dispersion, so it binds large fragments too weakly, to the slab and to each other. A star marks what is adsorbed. Energies are electronic, with no zero-point energy unless they say so. PET-MAD ran with D3 dispersion. The slab is Ti24Si48, with its lowest 30 atoms held, in a cell of 1.36 nm² by 22.5 Å, with a dipole correction. Its k-mesh is 2×2 shifted for structures and 3×3 for energies, which are extrapolated from a Gaussian smearing of 0.2 eV. Each energy had a search for lower electronic states. rev-vdW-DF2's also tested for a magnet, and the other methods have spin only where it found one. In a bond or a structure the slab's atoms are marked (s) and the layer's (l), and z is from the slab's highest atom under the layer alone. Atoms count as bonded within 1.22 times the sum of their covalent radii plus 0.1 Å, and hollows of different stacking aren't told apart. Wavenumbers are with the slab held still, so by the reduced mass the stretch of a bond to one of its atoms is too low, by up to about half where that atom is much the lighter. The layer is held still too, so the stretch of a heavy atom's bond to one of its light atoms can be several times too low. The layer's copies are spectators, and whatever the equation names is added to them. Every structure has that same count, which stay whole on the slab but are arranged anew, and its energy is taken against the layer alone, as its own search arranged it, which needn't be the lowest way. What is added can squeeze the spectators into the rest of a small cell, which can cost more than on a wide face at this coverage. Only a metal atom that is added, bare or in a complex, may bond to spectators, and not if one of its ligands is their like. Any other bond to one counts as another species, and so as another step. Whether such a layer would form, or last at a process's temperature, isn't tested here. Each reactant and product is at its lowest found, in a cell of its own with the whole layer. But H2* was sought by landing the free molecule, so a lower form may lie behind a barrier. A path may pass through such a form, and the values still count from the given one.", "the_layer_alone_in_rev-vdW-DF2": {"copies_by_their_bonds": {"Cl to 1 Si and 1 Ti": 6, "Cl to 1 Si": 6, "Cl to 1 Si and 2 Ti": 2}, "it_rebuilds_the_face": "It moves atoms of the slab by up to about 1.6 Å."}, "search": "The learned potential PET-MAD began 18 scans and 40 guesses with the bonds half made, tried tops in 112 further arrangements of the spectators, and refined the lowest. Another search began from a low pose of H2* that DFT had relaxed. DFT tried only the lowest few paths, and a lower one may exist. Moves between sites, of the spectators too, are taken to be faster than the step.", "known_errors": ["Against 15 barriers of small molecules on Ru, Rh, Ir and NiAl, derived from measurements (three are those of functionals that match molecular beams, one of them RPBE), the mean absolute error was 0.41 eV (46% of the mean size) in rev-vdW-DF2, 0.50 (55%) in r²SCAN+rVV10, 0.35 (39%) in optB88-vdW and 0.16 (18%) in RPBE. On average rev-vdW-DF2 put the 7 from the gas 0.56 eV (77%) too low, the 5 splittings on the surface 0.29 eV (31%) too low and the 3 recombinations 0.28 eV (22%) too high. In rev-vdW-DF2, 29 differences between them of over 0.2 eV (0.87 on average) were 58% off, and 86% had the right sign. So rev-vdW-DF2 missed our pass mark (0.2 eV and 25%, with differences under 50% off and 85% right in sign). RPBE met it. Trends between faces are barely tested. No measured case had a halogen, a precursor or a large ligand, or was on Mo or a silicide.", "That check is of clean faces. Among spectators only two values were checked, water's binding among O on Ru and CO's barrier to burning among O on Rh (with 0.44 of a layer, against the measured 0.5), and the mean absolute error was 0.18 eV (20% of the mean size) in rev-vdW-DF2, 0.33 (37%) in r²SCAN+rVV10, 0.18 (21%) in optB88-vdW and 0.27 (30%) in RPBE. These are too few for a pass.", "A lower arrangement may exist. A fragment that is no step's reactant has seldom had such a start.", "Of 161 random states and tops on covered faces, a search twice as long from another seed found one lower by over 0.1 eV for 29 (18%), by 1.12 eV at most, and only a higher one for 25. It found one for 1 of the 2 that had none.", "In 14 random cases with no spin in the narrower cells, VASP's r²SCAN+rVV10 gave the saddles' heights over their two ends within 0.008 eV of this program's on average (1.0% of their mean size), and 0.04 eV at worst."], "outcome": "The top is a saddle that was converged on DFT's forces, with a negative curvature along its mode. DFT relaxations from its two sides gave the structures before and after it. Those could stop at 0.05 eV/Å, so either may be a shelf and no true minimum.", "top_above_the_reactants_eV": {"covered": {"rev-vdW-DF2": 1.51, "r²SCAN+rVV10": 1.58, "optB88-vdW": 1.69, "RPBE": 1.82, "range": "0.31 eV, 19% of their mean size (0.18 eV without RPBE)"}, "clean": {"rev-vdW-DF2": 0.92, "r²SCAN+rVV10": 0.96, "optB88-vdW": 0.99, "RPBE": 0.95}}, "top_above_the_products_eV": {"covered": {"rev-vdW-DF2": 1.27, "r²SCAN+rVV10": 1.34, "optB88-vdW": 1.42, "RPBE": 1.95, "range": "0.68 eV, 45% of their mean size (0.15 eV without RPBE)"}, "clean": {"rev-vdW-DF2": 0.34, "r²SCAN+rVV10": 0.4, "optB88-vdW": 0.37, "RPBE": 0.39}}, "reaction_energy_eV": {"covered": {"rev-vdW-DF2": 0.24, "r²SCAN+rVV10": 0.24, "optB88-vdW": 0.28, "RPBE": -0.13, "range": "0.41 eV, 184% of their mean size (0.04 eV without RPBE)", "signs": "differ, but only by RPBE's"}, "clean": {"rev-vdW-DF2": 0.58, "r²SCAN+rVV10": 0.55, "optB88-vdW": 0.61, "RPBE": 0.56}}, "rise_of_the_top_from_the_clean_face_eV": {"r²SCAN+rVV10": 0.9, "optB88-vdW": 1.05, "RPBE": 1.63, "signs": "agree"}, "rates": {"about": "By transition-state theory, at kT/h over the highest in free energy of the top and the two sides, with no tunnelling, diffusion or count of equivalent paths. Where two fragments meet, a constant is per site, and is to be multiplied by both coverages. The adsorbate's atoms vibrate harmonically on a rigid slab, with imaginary modes and those under 50 cm⁻¹ raised to that, which understates the entropy of what is loosely bound. They leave out the layer's own vibrations and the entropy of its arrangements.", "°C": [200, 300, 400], "forward": {"rev-vdW-DF2_zero_point_change_to_the_top_eV": 0.0, "rev-vdW-DF2_prefactor_over_the_top_at_300_°C_per_s": "1.4e+10", "log10_rate_constant_per_s": {"rev-vdW-DF2": [-5.8, -3.2, -1.3], "r²SCAN+rVV10": [-6.5, -3.7, -1.8], "optB88-vdW": [-7.7, -4.8, -2.7], "RPBE": [-9.1, -5.9, -3.6], "range": [3.3, 2.7, 2.3], "range_without_RPBE": [1.9, 1.6, 1.4]}}, "backward": {"rev-vdW-DF2_zero_point_change_to_the_top_eV": -0.05, "rev-vdW-DF2_prefactor_over_the_top_at_300_°C_per_s": "1.2e+11", "log10_rate_constant_per_s": {"rev-vdW-DF2": [-1.8, 0.4, 1.9], "r²SCAN+rVV10": [-2.6, -0.2, 1.4], "optB88-vdW": [-3.4, -0.9, 0.9], "RPBE": [-9.1, -5.6, -3.1], "range": [7.3, 6.0, 5.0], "range_without_RPBE": [1.6, 1.3, 1.0]}}}, "in_rev-vdW-DF2": {"apart": {"H2*": "it lies clear of the slab", "Cl*": "Cl to 1 Si and 1 Ti", "HCl*": "it lies clear of the slab", "H*": "H to 2 Si"}, "along_the_path": {"before": {"eV_against_the_top_on_the_structures_mesh": -0.04, "parting_H1–H2_Å": 0.82, "forming_H2–Cl3_Å": 1.88, "bonded": "H to 1 Ti; Cl to 1 Si"}, "top": {"eV_against_the_top_on_the_structures_mesh": 0.0, "parting_H1–H2_Å": 1.01, "forming_H2–Cl3_Å": 1.55, "bonded": "H to 1 Si and 1 Ti; Cl to 1 Si"}, "after": {"eV_against_the_top_on_the_structures_mesh": -0.59, "parting_H1–H2_Å": 3.22, "forming_H2–Cl3_Å": 1.3, "bonded": "H to 1 Si and 1 Ti"}}, "at_the_top": {"bonds_to_the_slab_Å": {"H1–Si(s)": [1.83], "H1–Ti(s)": [1.96], "Cl3–Si(s)": [2.27]}, "own_bonds_Å": {"H2–Cl3": 1.55}, "bader_charge_e": -0.59, "bader_charges_e": {"H1": -0.41, "H2": 0.29, "Cl3": -0.47}, "work_function_eV": {"the_layer_alone": 5.46, "with_it": 5.23}, "wavenumbers_cm-1": "215i 133 186 372 685 775 930 990 1457", "to_the_nearest_spectators_Å": ["H2–Cl(l) 2.45", "Cl3–Cl(l) 3.06", "Cl3–Cl(l) 3.23"], "structure_Å": "H1 0.00 0.00 -0.15; H2 0.06 -0.49 0.74; Cl3 0.02 -1.62 1.80; Ti(s) -1.15 0.71 -1.56; Si(s) 0.94 -0.72 -1.55; Si(s) -0.20 -2.95 -0.03; Cl(l) 1.14 1.49 1.69; Cl(l) -0.65 -4.55 1.25; Cl(l) -2.47 0.04 0.59"}}, "doubts": ["Some of these results are doubtful; see the notes after them."], "notes_on_the_results": {"doubts": ["H2*, with the layer, moves an atom of the slab by about 1.91 Å, so it doesn't simply lie on the face as that was cut.", "In rev-vdW-DF2 3 of 5 starts of H2* didn't stay as they were. The lowest of those moved an atom of the surface by 2.3 Å, 0.09 eV below the given state, which may be short-lived.", "Cl*, with the layer, moves an atom of the slab by about 2.07 Å, so it doesn't simply lie on the face as that was cut.", "HCl*, with the layer, moves an atom of the slab by about 2.01 Å, so it doesn't simply lie on the face as that was cut.", "In rev-vdW-DF2 2 of 4 starts of HCl* didn't stay as they were. The lowest of those moved an atom of the surface by 2.2 Å, 0.10 eV below the given state, which may be short-lived.", "H*, with the layer, moves an atom of the slab by about 2.08 Å, so it doesn't simply lie on the face as that was cut.", "In rev-vdW-DF2 1 of 4 starts of H* didn't stay as they were. The lowest of those moved an atom of the surface by 2.3 Å, 0.01 eV below the given state, which may be short-lived.", "The top, with the layer, moves an atom of the slab by about 1.85 Å, so it doesn't simply lie on the face as that was cut."]}, "run_times": ["a search for a fragment's layers with the learned potential PET-MAD (96 atoms): 2,036 s on 16 vCPUs (AMD EPYC).", "anneals by molecular dynamics, and relaxations with a learned potential, and not DFT (86 atoms): 77 s on one shared H100.", "relaxations with a learned potential, and not DFT (86 atoms): 2 s on one shared H100.", "rev-vdW-DF2 relaxation of a slab in our DFT code, 5 runs (86 atoms): 74 to 149 s each on 16 vCPUs (AMD EPYC, Intel Xeon).", "rev-vdW-DF2 single point on a slab in our DFT code, with a search for lower electronic states, 3 runs (86 to 89 atoms): 45 to 231 s each on 16 vCPUs (AMD EPYC, Intel Xeon).", "a search for a fragment's poses with the learned potential PET-MAD (74 atoms): 124 s on 16 vCPUs (AMD EPYC).", "a search for a step's saddles with the learned potential PET-MAD, 3 runs (75 to 89 atoms): 1,642 to 3,095 s each on 16 vCPUs (AMD EPYC, Intel Xeon).", "a search for a fragment's poses among spectators with the learned potential PET-MAD (88 atoms): 1,855 s on 16 vCPUs (Intel Xeon).", "rev-vdW-DF2 search for a saddle and its ends in our DFT code, with the learned potential PET-MAD choosing the steps, 2 runs (89 atoms): 2,569 to 3,705 s each on 16 vCPUs (Intel Xeon).", "r²SCAN+rVV10 single point on a slab in our DFT code, with a search for lower electronic states, 2 runs (86 to 89 atoms): 119 to 180 s each on 16 vCPUs (AMD EPYC).", "optB88-vdW single point on a slab in our DFT code, with a search for lower electronic states, 2 runs (86 to 89 atoms): 40 to 46 s each on 16 vCPUs (AMD EPYC).", "RPBE single point on a slab in our DFT code, with a search for lower electronic states, 2 runs (86 to 89 atoms): 31 to 48 s each on 16 vCPUs (AMD EPYC, Intel Xeon).", "rev-vdW-DF2 force constants of an adsorbate by finite differences in our DFT code (89 atoms): 192 s on 16 vCPUs (AMD EPYC)."]}